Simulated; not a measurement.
{"formula": "AgCdGaTe3", "space_group": "Cm", "property": "orbital make-up of the electronic states", "method": {"name": "r²SCAN+rVV10, with Löwdin's projections of the states", "program": "our DFT code", "known_error": "In our tests on 61 crystals, our DFT code and VASP agreed within 0.05 eV on a centre and 1 point on a share nine times in ten, but another choice of orbitals often changes a share by 10 to 60% of itself, and typically moves a centre by 0.1 eV, or by 0.3 for an early metal's d and 0.7 for a metal's p."}, "notes": ["Our DFT code projects the states on free atoms' orbitals, made orthogonal by Löwdin's method, and our own script averages over energy, so counts and shares are approximate.", "A shell's centre is the mean energy of the middle 80% of its filled states, over all its element's atoms, and its marks are the means around their 10% and 90% points. Its count includes its share of the bonds, so a formally empty shell has one too.", "In our tests against measurement (in arXiv:1505.05245 and arXiv:2007.11150), r²SCAN put the d states of Zn and Cd 1.6 to 3.2 eV too high.", "Energies are from the valence-band top, and states are counted down to −12 eV, or −17 for Cd 4d, Ga 4s, Ga 4p, Te 5s and Te 5p. A shell may have gaps between its marks, so its centre is a mean and needn't be a level. Weight in a distant band can pull a mark far out, and the centre too.", "The shares of the highest filled and the lowest empty state are means over any states that are degenerate with them. Those within 0.3 eV can differ, since a flatter band nearby can outweigh that state.", "The rest of the states lies in shells that aren't named, such as most elements' outer s, or in no orbital, as between the atoms. Most metals' empty p shells aren't projected on, so their neighbours' counts and shares take in part of that weight.", "These states are calculated without spin–orbit coupling, which would split Te 5p, and could mix or swap the make-up of the band edges.", "The remaining notes are on the crystal's structure and ground state.", "The ground state's two gaps alone don't show whether spin–orbit coupling has inverted the bands.", "r²SCAN+rVV10 puts Cu's and Ag's filled d levels too high, so such a compound's gap is typically 0.6 to 1.1 eV too narrow, and can close.", "With spin–orbit coupling a gap in r²SCAN+rVV10 is usually too narrow, unless the bands are inverted, so it needn't be nearer the real one than the gap without."], "values": {"filled_shells": {"Ag 4d": {"electrons_per_atom": 9.9, "centre_eV": -4.06, "lower_mark_eV": -4.7, "upper_mark_eV": -2.3}, "Cd 4d": {"electrons_per_atom": 10.0, "centre_eV": -8.96, "lower_mark_eV": -9.1, "upper_mark_eV": -8.8}, "Ga 4s": {"electrons_per_atom": 1.2, "centre_eV": -7.54, "lower_mark_eV": -12.3, "upper_mark_eV": -4.8}, "Ga 4p": {"electrons_per_atom": 1.9, "centre_eV": null, "lower_mark_eV": null, "upper_mark_eV": -2.1}, "Te 5s": {"electrons_per_atom": 1.8, "centre_eV": -11.54, "lower_mark_eV": -12.3, "upper_mark_eV": -7.7}, "Te 5p": {"electrons_per_atom": 4.6, "centre_eV": -2.85, "lower_mark_eV": -5.5, "upper_mark_eV": -1.0}}, "shares_within_0.3_eV_of_the_valence_band_top_percent": {"Te 5p": 81, "Ag 4d": 14, "Ga 4p": 1, "Cd 4d": 1, "the rest": 3}, "shares_within_0.3_eV_of_the_conduction_band_bottom_percent": {"Te 5p": 29, "Ga 4s": 26, "Te 5s": 15, "Ga 4p": 11, "Ag 4d": 2, "the rest": 17}, "shares_of_the_highest_filled_state_percent": {"Te 5p": 83, "Ag 4d": 14, "Cd 4d": 1, "the rest": 2}, "shares_of_the_lowest_empty_state_percent": {"Ga 4s": 27, "Te 5s": 22, "Te 5p": 16, "Ga 4p": 8, "Ag 4d": 1, "the rest": 26}}, "structure": {"cell": {"a": 14.825, "b": 4.427, "c": 6.43, "beta": 115.76}, "sites": [["Ag", "2a", 0, 0, 0], ["Cd", "2a", 0.3273, 0, 0.3238], ["Ga", "2a", 0.6592, 0, 0.6402], ["Te", "2a", 0.1593, 0, 0.8831], ["Te", "2a", 0.5006, 0, 0.2534], ["Te", "2a", 0.8247, 0, 0.59]], "relaxed_in": "r²SCAN+rVV10", "starting_structure": "a calculated one, made by putting other elements into a structure from the Materials Project or the Crystallography Open Database and relaxing it with the learned potential PET-OMat"}, "ground_state": {"method": "r²SCAN+rVV10", "program": "our DFT code", "energy_above_hull_meV_per_atom": 22, "magnetic_order": "none"}, "notes_on_the_results": {"notes": ["Part of Ga 4p lies far down, among the s bands, which pull its lower mark down to −11.7 eV, and can pull its centre too, which comes out at −5.28 eV, so neither is given as a value."]}, "run_times": {"this_property": ["Our DFT code, r²SCAN+rVV10 single point with density of states (6 atoms, 245 k-points, 1,690-point k-mesh for the density of states): 40 s on 16 vCPUs (AMD EPYC)."]}}